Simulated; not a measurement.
{"formula": "LuNi2B2C", "space_group": "I4/mmm", "property": "relaxed structure and ground state", "method": {"name": "PBE", "program": "dft", "in_general": "The crystal is relaxed with density functional theory in a plane-wave PAW code, using PBE, a GGA functional, with spin. DFT starts from a learned potential's guess (PET-MAD or PET-OMat) where that lies near the starting structure, and from the starting structure too where the guess goes far. A few collinear magnetic orders are tried wherever a moment survives, and the relaxation keeps the starting symmetry unless such an order lowers it. All this is at 0 K, for perfectly ordered crystals, without zero-point energy, spin–orbit coupling, a Hubbard U or long-range dispersion forces."}, "values": {"volume_Å3_per_atom": 10.59, "density_g_per_cm3": 8.52, "formation_energy_eV_per_atom": -0.494, "band_gap_eV": 0.0, "magnetic_order": "none"}, "structure": {"cell": {"a": 3.47, "c": 10.558}, "sites": [["Lu", "2a", 0, 0, 0], ["Ni", "4d", 0, 0.5, 0.25], ["B", "4e", 0, 0, 0.3587], ["C", "2b", 0, 0, 0.5]], "relaxed_in": "PBE", "starting_structure": "a calculated one from the Materials Project", "before_relaxation": {"space_group": "I4/mmm", "cell": {"a": 3.466, "c": 10.546}, "sites": [["Lu", "2a", 0, 0, 0], ["Ni", "4d", 0, 0.5, 0.25], ["B", "4e", 0, 0, 0.359], ["C", "2b", 0, 0, 0.5]]}}, "notes_on_the_results": {"notes": ["Relaxed LuNi₂B₂C: space group I4/mmm, 6 atoms in the primitive cell, 10.59 Å³ per atom, 8.52 g/cm³", "Neighbours: Lu has 4 C at 2.45 Å, 8 B at 2.87 Å, 8 Ni at 3.16 Å and 4 Lu at 3.47 Å. Ni has 4 B at 2.08 Å, 4 Ni at 2.45 Å and 4 Lu at 3.16 Å [NiB₄ tetrahedron]. B has 1 C at 1.49 Å and 4 Ni at 2.08 Å. C has 2 B at 1.49 Å (180° apart) and 4 Lu at 2.45 Å.", "Formation energy: −0.494 eV per atom, from hcp Lu (space group P6_3/mmc), ferromagnetic fcc Ni (space group Fm-3m), α-rhombohedral B (space group R-3m) and graphite (space group P6_3/mmc).", "Magnetism: no moments. No lower state came from starting with parallel or opposed spins.", "Band gap (PBE): none, so it is a metal. The density of states at the Fermi level, averaged over about 0.1 eV, is 0.58 per eV per atom."]}, "run_times": {"this_calculation": ["PBE single point, 11 runs: from 3 s (6 atoms, 512 k-points, light settings) to 25 s (6 atoms, 512 k-points, spin-polarised, light settings) on 4 vCPUs, summing to 2.5 min.", "PBE relaxation (6 atoms, 800 k-points, 5 steps): 26 s on 4 vCPUs (AMD EPYC).", "PBE single point with band energies (6 atoms, 800 k-points, bands at 278 k-points): 9 s on 4 vCPUs (AMD EPYC).", "Together these used 12 vCPU-minutes."]}}